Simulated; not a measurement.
{"formula": "Ir", "space_group": "R-3m", "property": "electric field gradients and quadrupole couplings", "method": {"name": "r²SCAN", "program": "dft", "known_error": "These runs use's own PAW data, which differ from the ground state's."}, "notes": ["The gradients are for atoms at rest. Vzz is the tensor's principal value of largest size. A coupling is the size of eQVzz/h, for the isotope's tabulated quadrupole moment Q (Stone, IAEA, INDC(NDS)-0833, 2021).", "Spin–orbit coupling is left out, which can move the gradients at and beside Ir. In our tests it moved some heavy elements' by next to nothing, and Bi's in Bi₂Se₃ by over half."], "caution": "The crystal's structure or ground state is in some doubt; see the notes after the results.", "structure": {"cell": {"a": 2.686, "c": 14.232}, "sites": [["Ir", "6c", 0, 0, 0.0886]], "relaxed_in": "r²SCAN", "starting_structure": "a calculated one from the Alexandria database"}, "values": {"sites": {"Ir": {"Vzz_1e21_V_per_m2": -0.88, "asymmetry": 0.0, "Vzz_axis": "along c (towards a neighbouring Ir)", "isotope": "191Ir", "quadrupole_coupling_size_MHz": 17.3, "highest_NQR_line_MHz": 8.66}}}, "ground_state": {"method": "r²SCAN", "program": "dft", "energy_above_hull_meV_per_atom": 181, "magnetic_order": "none"}, "notes_on_the_results": {"notes": ["By Löwdin's projections in the DFT code, Ir's d orbitals hold 7.85 electrons, and dxy + dx²−y² − (dxz + dyz)/2 − dz² is −0.02, with z along the axis of Vzz. These counts move charge from anions to cations, so they compare only between sites with like neighbours, and to about 0.03 electron. A positive imbalance makes Vzz more positive, but uneven p orbitals, which aren't counted, often outweigh it.", "The gradient at Ir is less sure than the known error says.", "The remaining notes are on the crystal's structure and ground state.", "Another structure of this formula, a measured one (COD 9008470) in space group Fm-3m, lies 181 meV per atom below the crystal."]}, "run_times": {"this_property": ["r²SCAN single point with electric field gradients (2 atoms, 37,044 k-points): 76 s on 4 vCPUs (Intel Xeon).", "r²SCAN single point with electric field gradients on a coarser k-mesh as a check (2 atoms, 13,500 k-points): 16 s on 4 vCPUs (Intel Xeon).", "r²SCAN single point (2 atoms, 8,000 k-points): 12 s on 4 vCPUs (Intel Xeon).", "Together these used 6.9 vCPU-minutes."]}}